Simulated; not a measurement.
{"formula": "InAl11O17", "space_group": "P6_3/mmc", "property": "band gap under pressure", "method": {"name": "r²SCAN, from cells of slightly less and more volume with the shape and atoms relaxed, at 0 K", "program": "dft", "known_error": "In our tests of r²SCAN on nine mostly stiff crystals without moments, the gap's dE/d ln V was on average 1.0 eV from the measured one and its dE/dP 7 meV per GPa, though a soft crystal's error per GPa can be many times that."}, "notes": ["The remaining notes are on the crystal's structure and ground state.", "The gap in r²SCAN is typically 20 to 30% too narrow, by our tests."], "caution": "Some of these results are doubtful; see the notes after them.", "values": {"gap_slope_with_pressure_meV_per_GPa": -3.6, "gap_slope_with_log_volume_eV": 0.61, "least_direct_gap_slope_with_log_volume_eV": 0.53, "hydrostatic_bulk_modulus_GPa": 169}, "structure": {"cell": {"a": 5.597, "c": 22.855}, "sites": [["In", "2c", "1/3", "2/3", 0.25], ["Al", "2a", 0, 0, 0], ["Al", "4f", "1/3", "2/3", 0.5247], ["Al", "4f", "1/3", "2/3", 0.6752], ["Al", "12k", 0.1673, 0.3346, 0.1053], ["O", "2d", "1/3", "2/3", 0.75], ["O", "4e", 0, 0, 0.1396], ["O", "4f", "1/3", "2/3", 0.0548], ["O", "12k", 0.157, 0.314, 0.5491], ["O", "12k", 0.4985, 0.997, 0.1436]], "relaxed_in": "r²SCAN", "starting_structure": "a calculated one from the Materials Project"}, "ground_state": {"method": "r²SCAN", "program": "dft", "energy_above_hull_meV_per_atom": 38, "band_gap_eV": 4.05, "magnetic_order": "none"}, "notes_on_the_results": {"notes": ["With 2% less and more volume (steps of 0.02 in ln V), and the shape and atoms relaxed, the pressure changes by +3.51 and −3.24 GPa, which is a bulk modulus of 169 GPa. Each 1% of volume changes a by 0.29% and c by 0.42%.", "The r²SCAN gap changes by −13 meV when squeezed and by +11 meV when stretched, so dE/d ln V is 0.61 eV and dE/dP is −3.6 meV per GPa.", "The least direct gap changes by −12 meV when squeezed and by +10 meV when stretched, so its dE/d ln V is 0.53 eV and its dE/dP is −3.2 meV per GPa.", "A slope of under 1 eV in the volume is within the method's error, so even its sign is unsure."]}, "run_times": {"this_property": ["r²SCAN relaxation in a fixed cell, 5 runs (58 atoms, 98 k-points): from 17 s (1 step) to 43 s (5 steps) on 16 vCPUs (AMD EPYC), summing to 2.6 min.", "r²SCAN single point with band energies, 3 runs (58 atoms, 16 k-points): from 11 s (bands at 21 k-points) to 15 s (bands at 23 k-points) on 16 vCPUs (AMD EPYC), summing to 40 s.", "Together these used 53 vCPU-minutes."]}}